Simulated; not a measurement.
{"material": "amorphous SiO₂/largely crystalline HfO₂ with an oxide layer of 50% Ce and 50% Te", "family": "dipole layers between amorphous silica and largely crystalline hafnia", "design": {"dopant": "Ce", "codopant": "Te", "share": 50}, "added_cations_1e14_per_cm2": {"Ce": 3.63, "Te": 3.63}, "method": "Learned potentials made this structure. NEP89 quenched the two films, and PET-MAD relaxed them, and then, with every mass set to 25 u, melted the middle of the stack at 5000 K, held it at 3200 K for 4.5 ps, cooled it to 1400 K in 9 ps and then to 100 K, and relaxed it. r²SCAN at 500 eV (PAW, Γ point, dipole correction) then relaxed it for up to 12 steps, towards 0.12 eV/Å. Atoms tagged 0 stayed where the potentials put them, and those tagged 2 moved as one body. The undoped stacks' and crystalline oxides' values were calculated beforehand in the DFT code, with the same PAW files. A threshold shift is the vacuum step of a blank, which is the same stack with a layer of HfO₂, less this stack's.", "check_against_measurements": "This method missed its check: for six elements, differences between mean shifts were 0.32 V off, where 0.25 was allowed and predicting no change gives 0.44. That supports a large change's direction, and not its size. The other quantities are unchecked. No measured shift was compared for Ce. No measured shift was compared for Te.", "limits": "There is no silicon channel, gate metal or fixed charge, and the layer was put at the interface by hand. The potentials have no explicit long-range electrostatics. PET-MAD's energies favour large dipoles more than r²SCAN's do, so it probably exaggerates differences between layers. The slab's free faces can set its gap. The melt's height is fixed by an assumed volume for each oxide, which the added thickness mostly repeats.", "note": "This is one small glass. Its step scatters from glass to glass by 0.6 to 1.2 V, depending on the layer, so only the mean of many is a prediction. A state's shares are as the DFT code divides it among the atoms, and another division would give other shares.", "zero_of_the_shifts": "The blank only adds HfO₂ to HfO₂, which should shift nothing, yet its vacuum step lies 0.26 ± 0.05 V from that of the stack with no layer, for an unknown cause. So the zero of these shifts is unsure by about that much, and those from the blank were mostly more negative than the measured ones.", "threshold_shift_of_all_cells_V": {"mean": -0.607, "standard_error": 0.07, "cells": 121, "mean_from_the_stack_with_no_layer": -0.352}, "r2SCAN": {"vacuum_step_hafnia_less_silica_eV": 1.029, "slab_gap_eV": 0.908, "highest_filled_state_shares": {"Si": 0.0, "O": 0.96, "Hf": 0.04, "Te": 0.0, "Ce": 0.0}, "lowest_empty_state_shares": {"Si": 0.0, "O": 0.04, "Hf": 0.0, "Te": 0.0, "Ce": 0.96}, "threshold_shift_V": -2.881, "largest_force_left_eV_per_angstrom": 0.561, "dopants": {"Ce": {"effective_coordination_number": 5.94, "oxygen_bond_angstrom": 2.293, "share_of_its_oxygens_on_Si": 0.22, "share_of_its_oxygens_on_Hf": 0.78}, "Te": {"effective_coordination_number": 3.28, "oxygen_bond_angstrom": 1.92, "share_of_its_oxygens_on_Si": 0.46, "share_of_its_oxygens_on_Hf": 0.62}}, "Si_O_Si_bridges": 41, "oxygens_on_one_Si": 13, "O_O_bonds": 0}, "structure_from_the_learned_potentials": {"cell_angstrom": [10.5, 10.5, 30.0], "elements": "Si Si Si O O O O O Si O O O O O O O O O Si O Si O O O Si O O O O O Si O Si O O Si Si O Si Si Si O O O Si O O O Si O O Si O Si Si O O O O O O O O Si O O O Si Si O Si Si Hf O O Hf Hf O Hf O O O O O O Hf O Hf O Hf Hf O O Hf Hf O O O O Hf O O Hf O O O O Hf Hf Hf O Hf O O O O O Hf O O O O O Hf O Hf Hf O Hf O O O Hf O Hf O O O O O Hf O O O O Te O O Ce Te O O O O Ce Te Ce Ce O O O Te O O O O O O", "tags": "101000110010010110110100101010110101100011110110011011010001100101011000122122212221121222221212122211121121112211112121112121221111222221211121111111111111111111111111", "positions_angstrom": [[5.924, 7.777, 13.287], [5.356, 6.507, 6.024], [5.447, 1.731, 9.392], [4.18, 5.397, 5.863], [1.628, 4.806, 5.792], [1.114, 8.47, 7.958], [4.779, 2.773, 10.429], [5.168, 5.485, 14.934], [8.049, 5.33, 6.236], [6.78, 2.412, 8.689], [1.647, 10.138, 12.648], [6.089, 2.103, 6.172], [2.906, 4.525, 8.087], [4.496, 1.752, 12.822], [0.042, 10.028, 6.159], [9.164, 3.222, 11.473], [7.139, 6.767, 12.914], [6.75, 5.894, 5.431], [2.417, 5.744, 9.019], [5.914, 9.106, 12.229], [1.043, 8.726, 6.366], [5.492, 8.158, 9.896], [2.514, 9.02, 5.807], [9.442, 9.755, 8.492], [0.595, 1.648, 9.697], [4.476, 9.098, 7.71], [9.613, 9.51, 12.873], [7.927, 3.803, 6.744], [3.541, 9.508, 10.944], [8.487, 1.21, 6.941], [10.298, 4.275, 10.904], [1.935, 0.904, 10.234], [0.017, 8.71, 9.116], [0.375, 4.938, 12.277], [3.513, 2.834, 6.15], [2.025, 10.02, 11.078], [8.084, 2.879, 12.577], [0.571, 7.324, 5.706], [4.574, 1.642, 6.523], [4.758, 7.742, 8.544], [5.018, 3.074, 12.043], [9.886, 0.92, 10.585], [5.786, 0.325, 10.209], [7.986, 1.196, 12.659], [0.358, 5.767, 6.144], [0.715, 3.194, 10.054], [0.858, 9.065, 10.442], [5.62, 6.753, 7.607], [9.351, 6.058, 8.67], [1.42, 5.691, 10.167], [9.254, 5.015, 9.865], [4.083, 9.208, 6.129], [4.27, 4.404, 12.566], [0.938, 4.969, 13.814], [9.804, 0.37, 7.363], [9.583, 7.462, 9.432], [4.896, 7.964, 5.405], [0.142, 5.61, 7.765], [4.504, 1.344, 8.128], [8.517, 3.55, 13.946], [0.855, 8.305, 14.521], [0.369, 1.413, 8.068], [4.37, 0.25, 5.706], [4.091, 5.593, 13.701], [9.456, 5.36, 5.409], [4.475, 7.042, 13.017], [3.315, 7.041, 8.71], [0.528, 9.621, 13.752], [5.152, 9.444, 10.842], [8.207, 6.273, 7.556], [3.06, 4.377, 6.464], [7.349, 2.369, 7.153], [7.782, 2.717, 20.534], [9.75, 5.197, 24.539], [6.254, 8.004, 24.594], [7.921, 5.945, 20.288], [1.004, 9.155, 24.163], [9.752, 10.447, 24.54], [8.001, 3.905, 24.168], [5.995, 9.257, 19.165], [1.002, 7.686, 22.773], [1.0, 5.161, 22.581], [2.751, 5.198, 24.534], [6.166, 6.839, 20.879], [4.192, 3.871, 16.856], [2.752, 1.322, 23.064], [7.317, 5.468, 18.426], [8.004, 9.154, 24.168], [6.249, 2.755, 24.595], [6.251, 1.318, 23.07], [1.002, 3.906, 24.163], [8.0, 2.434, 22.781], [9.591, 1.684, 20.958], [2.753, 6.572, 23.065], [10.211, 0.466, 16.999], [4.51, 10.411, 22.582], [1.688, 1.914, 16.489], [2.753, 8.008, 24.59], [4.507, 5.162, 22.583], [4.502, 3.905, 24.165], [8.586, 10.409, 18.286], [3.156, 0.292, 18.465], [0.953, 5.797, 19.89], [8.003, 7.684, 22.779], [6.164, 2.342, 14.873], [7.236, 4.135, 16.381], [8.001, 5.158, 22.584], [4.373, 4.445, 20.506], [8.816, 4.212, 17.835], [0.975, 2.045, 20.334], [4.505, 7.686, 22.776], [9.75, 1.319, 23.067], [2.829, 5.955, 20.82], [1.09, 9.383, 17.154], [9.818, 6.492, 20.918], [3.963, 2.793, 19.489], [8.001, 10.409, 22.585], [7.094, 1.974, 16.712], [6.251, 5.196, 24.542], [9.065, 4.24, 19.899], [10.355, 5.754, 14.732], [0.404, 0.478, 14.737], [1.0, 10.411, 22.581], [1.711, 9.358, 19.051], [9.755, 8.007, 24.591], [4.934, 7.563, 19.419], [4.506, 9.155, 24.165], [1.0, 2.434, 22.774], [5.551, 5.27, 17.027], [4.636, 5.529, 18.898], [6.373, 1.318, 20.95], [1.472, 7.344, 18.666], [6.253, 6.569, 23.068], [4.503, 2.436, 22.775], [9.751, 6.57, 23.066], [6.252, 10.445, 24.544], [2.753, 10.448, 24.533], [6.172, 8.34, 14.763], [2.75, 2.758, 24.589], [6.404, 4.19, 20.727], [3.674, 2.104, 17.526], [10.489, 9.251, 20.122], [9.752, 2.757, 24.592], [7.632, 2.625, 18.599], [8.293, 6.763, 16.147], [1.935, 1.811, 14.64], [9.273, 9.206, 16.215], [0.927, 3.405, 14.325], [7.94, 5.522, 14.49], [8.63, 10.345, 11.516], [10.357, 5.496, 17.907], [2.62, 1.143, 20.989], [3.874, 0.994, 15.54], [9.19, 2.22, 16.699], [4.635, 0.357, 20.02], [5.393, 0.712, 14.39], [7.149, 8.671, 16.803], [0.088, 7.423, 16.518], [5.414, 7.333, 17.387], [3.464, 8.758, 20.0], [6.849, 0.137, 15.87], [8.627, 9.454, 19.957], [1.341, 3.835, 19.711], [0.644, 0.923, 18.743], [6.611, 3.356, 12.142], [5.491, 1.405, 17.784], [2.471, 5.538, 14.014], [8.32, 7.773, 19.076]]}, "structure_after_r2SCAN": {"cell_angstrom": [10.5, 10.5, 30.0], "elements": "Si Si Si O O O O O Si O O O O O O O O O Si O Si O O O Si O O O O O Si O Si O O Si Si O Si Si Si O O O Si O O O Si O O Si O Si Si O O O O O O O O Si O O O Si Si O Si Si Hf O O Hf Hf O Hf O O O O O O Hf O Hf O Hf Hf O O Hf Hf O O O O Hf O O Hf O O O O Hf Hf Hf O Hf O O O O O Hf O O O O O Hf O Hf Hf O Hf O O O Hf O Hf O O O O O Hf O O O O Te O O Ce Te O O O O Ce Te Ce Ce O O O Te O O O O O O", "tags": "101000110010010110110100101010110101100011110110011011010001100101011000122122212221121222221212122211121121112211112121112121221111222221211121111111111111111111111111", "positions_angstrom": [[5.849, 7.781, 13.018], [5.356, 6.507, 6.024], [5.405, 1.814, 9.381], [4.18, 5.397, 5.863], [1.628, 4.806, 5.792], [1.114, 8.47, 7.958], [4.634, 2.905, 10.275], [4.747, 5.694, 14.712], [8.049, 5.33, 6.236], [6.78, 2.412, 8.689], [1.544, 10.232, 12.635], [6.089, 2.103, 6.172], [2.906, 4.525, 8.087], [4.099, 1.965, 12.672], [0.042, 10.028, 6.159], [8.872, 3.146, 11.435], [6.901, 6.667, 12.504], [6.75, 5.894, 5.431], [2.486, 5.719, 9.09], [5.931, 9.229, 12.172], [1.043, 8.726, 6.366], [5.464, 8.241, 9.883], [2.514, 9.02, 5.807], [9.442, 9.755, 8.492], [0.536, 1.665, 9.702], [4.476, 9.098, 7.71], [9.512, 9.484, 12.733], [7.927, 3.803, 6.744], [3.511, 9.61, 10.97], [8.487, 1.21, 6.941], [9.992, 4.175, 10.911], [1.896, 0.974, 10.237], [0.017, 8.71, 9.116], [0.066, 4.96, 12.177], [3.513, 2.834, 6.15], [1.98, 10.09, 11.09], [7.81, 2.923, 12.616], [0.571, 7.324, 5.706], [4.574, 1.642, 6.523], [4.758, 7.742, 8.544], [4.758, 3.22, 11.906], [9.855, 0.916, 10.594], [5.734, 0.44, 10.232], [7.901, 1.242, 12.758], [0.358, 5.767, 6.144], [0.526, 3.217, 10.067], [0.878, 9.095, 10.412], [5.62, 6.753, 7.607], [9.351, 6.058, 8.67], [1.483, 5.731, 10.22], [9.112, 4.984, 9.805], [4.083, 9.208, 6.129], [4.086, 4.636, 12.306], [0.667, 5.271, 13.664], [9.804, 0.37, 7.363], [9.605, 7.446, 9.438], [4.896, 7.964, 5.405], [0.142, 5.61, 7.765], [4.504, 1.344, 8.128], [8.237, 3.778, 13.87], [0.749, 8.5, 14.562], [0.369, 1.413, 8.068], [4.37, 0.25, 5.706], [3.804, 5.839, 13.409], [9.456, 5.36, 5.409], [4.314, 7.273, 12.763], [3.315, 7.041, 8.71], [0.371, 9.742, 13.701], [5.106, 9.54, 10.811], [8.207, 6.273, 7.556], [3.06, 4.377, 6.464], [7.349, 2.369, 7.153], [7.163, 3.078, 20.323], [9.067, 5.536, 24.332], [5.571, 8.343, 24.388], [7.246, 6.313, 20.173], [0.321, 9.494, 23.956], [9.069, 10.786, 24.333], [7.318, 4.244, 23.961], [5.406, 9.589, 18.938], [0.319, 8.024, 22.566], [0.318, 5.5, 22.374], [2.068, 5.536, 24.328], [5.436, 7.168, 20.659], [3.493, 4.222, 16.599], [2.069, 1.661, 22.858], [6.637, 5.841, 18.273], [7.321, 9.493, 23.961], [5.566, 3.094, 24.388], [5.568, 1.657, 22.863], [0.319, 4.244, 23.956], [7.317, 2.773, 22.574], [8.912, 1.999, 20.74], [2.07, 6.91, 22.858], [9.735, 0.675, 16.754], [3.828, 10.75, 22.375], [1.176, 2.094, 16.327], [2.07, 8.346, 24.383], [3.824, 5.501, 22.376], [3.82, 4.244, 23.958], [7.962, 10.684, 17.98], [2.617, 0.612, 18.276], [0.282, 6.065, 19.817], [7.32, 8.023, 22.572], [5.901, 2.372, 14.589], [6.613, 4.304, 16.232], [7.318, 5.497, 22.378], [3.738, 4.848, 20.299], [8.149, 4.728, 17.659], [0.311, 2.323, 20.163], [3.822, 8.025, 22.57], [9.067, 1.658, 22.861], [2.162, 6.277, 20.636], [0.652, 9.636, 17.034], [9.14, 6.875, 20.748], [3.316, 3.17, 19.334], [7.318, 10.748, 22.378], [6.639, 2.139, 16.569], [5.568, 5.534, 24.335], [8.417, 4.673, 19.736], [10.059, 6.117, 14.472], [0.035, 0.624, 14.561], [0.318, 10.75, 22.374], [1.129, 9.729, 18.945], [9.072, 8.346, 24.384], [4.353, 7.905, 19.118], [3.823, 9.494, 23.959], [0.317, 2.773, 22.567], [4.953, 5.5, 16.794], [3.968, 5.89, 18.638], [5.744, 1.699, 20.724], [0.818, 7.664, 18.584], [5.57, 6.908, 22.862], [3.82, 2.775, 22.569], [9.068, 6.909, 22.86], [5.57, 10.784, 24.337], [2.07, 10.787, 24.327], [6.338, 8.053, 14.512], [2.067, 3.096, 24.382], [5.764, 4.544, 20.477], [3.111, 2.478, 17.428], [9.804, 9.6, 19.864], [9.07, 3.096, 24.385], [7.293, 2.94, 18.36], [8.076, 6.633, 16.224], [1.514, 2.102, 14.503], [8.831, 9.298, 16.05], [0.785, 3.86, 14.482], [7.69, 5.805, 14.344], [8.5, 10.469, 11.52], [9.933, 5.716, 17.804], [1.946, 1.371, 20.755], [3.382, 1.443, 15.338], [8.647, 2.248, 16.278], [4.025, 0.664, 19.887], [4.873, 0.862, 14.277], [6.79, 8.768, 16.685], [-0.181, 7.592, 16.497], [4.918, 7.618, 17.067], [2.888, 9.041, 19.78], [6.035, 0.201, 15.838], [7.964, 9.845, 19.724], [0.714, 4.115, 19.644], [0.059, 1.212, 18.543], [6.366, 3.303, 12.041], [4.954, 1.885, 17.649], [2.184, 5.884, 13.616], [7.664, 8.118, 18.919]]}, "run_times": ["melt and quench of 2 cells with the learned potential PET-MAD, 64 runs (168 atoms): 3,313 to 7,117 s each on 4 vCPUs (AMD EPYC).", "r²SCAN relaxation, 127 runs (168 atoms): 425 to 18,325 s each on 16 vCPUs (AMD EPYC, Intel Xeon).", "HSE06 single point, 4 runs (168 atoms): 764 to 3,109 s each on 16 vCPUs (AMD EPYC, Intel Xeon)."]}